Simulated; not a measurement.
{"formula": "Mg3TeO6", "space_group": "R-3", "property": "large polarons", "method": {"name": "r²SCAN, by Fröhlich's model and Feynman's solution of it, from the band masses, the Born charges and the vibrations at Γ", "program": "dft", "known_error": "In our tests on six simple semiconductors and halides, the electrons' coupling lay within 20% of the value that follows from measurements in five (listed by Devreese, arXiv:cond-mat/0004497) and was half of it in CuCl (whose measured phonon we took from memory), and holes, edges of d or f bands and compounds of Pb, Bi or Po weren't tested."}, "notes": ["Spin–orbit coupling is left out. Where the edge is made of the p, d or f levels of Te, it can change a mass severalfold, and the other values change with the mass.", "Masses are in electron masses, at the polar phonons' energy from each band edge, and α is the Fröhlich coupling. The model leaves out short-range forces, which can trap a carrier whatever its α.", "Here k is in the reciprocal vectors of the cell that is given.", "The remaining notes are on the crystal's structure and ground state.", "The gap in r²SCAN is typically 20 to 30% too narrow, by our tests."], "caution": "Some of these results are doubtful; see the notes after them.", "values": {"electron_frohlich_coupling": 1.83, "electron_polaron_binding_meV": 148, "electron_polaron_mass_m_e": 0.63, "hole_frohlich_coupling": null, "hole_polaron_binding_meV": null, "hole_polaron_mass_m_e": null, "mean_longitudinal_polar_phonon_meV": 79}, "structure": {"cell": {"a": 8.6, "c": 10.323}, "sites": [["Mg", "18f", 0.0404, 0.2654, 0.2111], ["Te", "3a", 0, 0, 0], ["Te", "3b", 0, 0, 0.5], ["O", "18f", 0.025, 0.1857, 0.8844], ["O", "18f", 0.0291, 0.2017, 0.4006]], "relaxed_in": "r²SCAN", "starting_structure": "a calculated one from the Materials Project"}, "ground_state": {"method": "r²SCAN", "program": "dft", "energy_above_hull_meV_per_atom": 0, "magnetic_order": "none"}, "notes_on_the_results": {"notes": ["ε∞ is 3.12 and ε₀ is 8.70, and 1/ε∞ − 1/ε₀, as a mean over directions, is 0.205. The longitudinal polar modes that screen most lie between 62 and 99 meV.", "Electrons, at Γ: the conductivity mass is 0.45, and α uses ⟨√m⟩² = 0.45. Summed over the polar modes, α is 1.83, and with a mean phonon of 79 meV the length √(ħ/2mω) is 10.4 Å. The polaron is bound by 148 meV, and its mass is 0.63.", "Holes, at the zone-boundary point k = (0.5, 0.5, 0): the conductivity mass is 4.5, and α uses ⟨√m⟩² = 6.6. Summed over the polar modes, α is 6.98, and with a mean phonon of 79 meV the length √(ħ/2mω) is 2.7 Å. The polaron is bound by 636 meV, and its mass is 370. With the band's anisotropy, the coupling is taken to add to the polaron's mass as α = 9.44 would in a round band. By direction and band, the masses run from about 2.5 to 26 or more, so one mass stands for them only roughly. The polaron's binding and mass are unsure, since so strongly coupled a carrier may well trap itself and hop, which a large polaron's model doesn't describe. None of these numbers for the holes counts as a value, since in r²SCAN another valley at the zone-boundary point k = (0, 1, 0.5), or a flat stretch of the band, lies within 0.05 eV of their edge, and the model leaves that out.", "The remaining notes are on the crystal's structure and ground state.", "Learned potentials relaxed some other structures of this formula and put them higher, and DFT didn't calculate them, so one may still be lower."]}, "run_times": {"this_property": ["r²SCAN DFPT Γ-point phonons, permittivity and Born charges with their ground state (20 atoms, 54 k-points, 54-point k-mesh for the density and further k-points of its own for the field's response): 30 s on 16 vCPUs (AMD EPYC).", "r²SCAN single point with band energies, 2 runs (20 atoms, 54 k-points): 6 s (bands at 77 k-points) and 9 s (bands at 189 k-points) on 16 vCPUs (AMD EPYC).", "r²SCAN single point with band energies, 2 runs (20 atoms, 54 k-points, bands at 3 k-points): 7 to 8 s each on 4 vCPUs (AMD EPYC).", "Together these used 13 vCPU-minutes."]}}